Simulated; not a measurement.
{"material": "amorphous Ti₆₅Al₂₉Si₆ oxide", "family": "amorphous high-κ oxides", "design": {"base": "Ti", "second": "Al", "second_percent": 29, "third": "Si", "third_percent": 6, "fourth": null, "fourth_percent": 0, "nitrogen": 0}, "nominal_atomic_percent": {"Al": 10.16, "O": 64.97, "Si": 2.1, "Ti": 22.77}, "method": "One cell of this glass, which learned potentials quenched from the melt and DFT then relaxed. One cell's values scatter about the glass's. Springs kept the hot anions from pairing. So fast a quench leaves more disorder than a real glass has, and the composition may really crystallise or unmix. VASP then calculated the cells in r²SCAN+rVV10 at one k-point, without spin. A cell counts as relaxed if no force is over 0.15 eV/Å. A learned potential proposes how the ions follow a strain or a field, and directions in which it slides are pinned. That can leave one cell's modulus a fifth too high. The moduli are Voigt's averages, an upper bound. Neighbours are counted within 1.32 times the cation's usual distance to its three nearest anions, and their means are over the cations. The mean bond length averages each kind of bond's median. The formation energy is from the elements' crystals and molecules, whose runs had their own cutoff and k-meshes, with no correction. The electrons' responses are plain r²SCAN's. The spectrum is of independent electrons on a finer mesh, with the empty bands raised by HSE06's shift. Tauc's line is fitted where α is 30,000 to 200,000 per cm, and no gap is given where it ends well below the cells' lowest transitions. The index is at 633 nm, from ε∞ in a finite field, with that spectrum's dispersion.", "check_against_measurements": {"summary": "Against measurements on dense films and bulk glasses of oxides and oxynitrides, this method's mean error, and its root-mean-square error in a change, were: density 1% low and 5% (45 cases); Young's modulus 18% low and 21% (29 cases); index 1% high and 3% (34 cases); dielectric constant κ 3% low and 37% (76 cases); Tauc gap 13% low and 23% (31 cases, and 1 with no value). Over amorphous materials of all sorts, they were 1% high and 2% for 50 bond lengths, and 1% high and 13% for 53 coordination numbers. No formation energy or thermal conductivity was compared.", "properties": {"density": {"bar": "met", "least_change_taken_as_resolved": "12%"}, "Young's modulus": {"bar": "missed, with an error in a change of 21% (23% among films), against a bar of 11% and 64% for predicting no change", "least_change_taken_as_resolved": "26%"}, "refractive index": {"bar": "missed, with an error in a change of 4.1% among films, against a bar of 3.5% and 19% for predicting no change", "least_change_taken_as_resolved": "7%"}, "dielectric constant κ": {"bar": "missed, with an error in a change of 37% (45% among films), against a bar of 15% and 90% for predicting no change", "least_change_taken_as_resolved": "57%"}, "Tauc gap": {"bar": "missed, with an error in a change of 23%, against a bar of 9% and 39% for predicting no change", "least_change_taken_as_resolved": "26%"}, "mean bond length": {"bar": "missed, with an error in a change of 2.7% among films, against a bar of 2% and 22% for predicting no change", "least_change_taken_as_resolved": "4%"}, "mean coordination number": {"bar": "missed, with an error in a change of 13% (15% among films), against a bar of 10% and 69% for predicting no change", "least_change_taken_as_resolved": "17%"}}}, "atoms_in_the_cell": {"Al": 10, "O": 65, "Si": 2, "Ti": 23}, "density_g_per_cm3": 3.575, "youngs_modulus_gpa": 125.854, "mean_coordination": 5.086, "mean_bond_length_angstrom": 1.883, "formation_energy_ev_per_atom": -3.239, "bulk_modulus_gpa": 113.208, "shear_modulus_gpa": 47.863, "failures": [], "structure_from_the_learned_potential": {"cubic_cell_side_angstrom": 10.453, "positions_angstrom": {"Al": [[0.156, 9.623, 9.476], [8.899, 1.452, 5.272], [10.331, 9.872, 6.279], [9.261, 0.964, 2.065], [5.747, 5.859, 3.401], [3.689, 7.274, 8.255], [2.984, 7.527, 3.354], [1.908, 1.841, 6.012], [4.595, 3.381, 7.277], [5.898, 1.031, 9.136]], "O": [[3.289, 4.903, 6.809], [4.966, 9.894, 6.242], [3.408, 7.957, 0.794], [1.424, 3.342, 4.948], [0.324, 0.894, 9.005], [1.03, 8.951, 5.308], [6.213, 10.209, 0.054], [2.872, 8.029, 6.915], [0.97, 4.369, 9.93], [10.106, 9.046, 7.842], [7.727, 4.856, 10.316], [4.913, 1.376, 3.833], [0.625, 8.32, 0.317], [5.924, 4.364, 6.685], [8.71, 4.081, 2.677], [10.192, 6.613, 8.893], [9.386, 2.198, 0.725], [5.526, 1.845, 7.585], [5.373, 6.257, 10.321], [10.228, 10.03, 2.144], [4.652, 10.101, 1.874], [7.284, 8.363, 0.985], [6.892, 10.043, 8.357], [5.003, 4.362, 3.915], [7.126, 1.489, 5.455], [9.15, 3.331, 5.573], [0.745, 5.081, 6.942], [4.547, 8.693, 8.971], [6.807, 6.366, 4.725], [3.958, 4.282, 1.342], [2.341, 0.714, 4.6], [6.925, 2.266, 9.805], [7.308, 8.048, 6.611], [6.636, 8.95, 3.754], [4.118, 0.867, 9.602], [2.425, 0.359, 7.072], [6.304, 3.056, 1.837], [9.627, 6.19, 1.136], [7.628, 7.736, 9.165], [3.523, 9.01, 4.097], [2.282, 10.115, 1.62], [8.252, 5.643, 7.307], [2.111, 9.817, 9.527], [4.338, 6.644, 2.684], [1.318, 7.954, 2.808], [3.84, 3.671, 8.897], [7.011, 6.066, 2.163], [1.858, 2.179, 10.426], [9.61, 7.388, 5.948], [9.343, 3.243, 8.464], [2.757, 6.21, 9.307], [5.225, 6.918, 7.399], [9.141, 7.69, 3.502], [10.249, 5.497, 4.091], [1.942, 5.722, 1.284], [3.105, 2.189, 2.294], [7.567, 0.643, 2.188], [9.565, 1.766, 3.62], [3.785, 2.432, 5.998], [1.69, 2.699, 7.768], [0.861, 3.522, 2.332], [0.065, 1.15, 6.116], [8.822, 9.955, 5.297], [2.156, 6.493, 4.589], [8.96, 9.894, 10.105]], "Si": [[0.989, 9.127, 1.728], [7.503, 9.276, 9.946]], "Ti": [[1.984, 4.948, 5.587], [5.809, 8.849, 7.493], [0.265, 7.341, 4.502], [8.828, 5.88, 2.715], [7.62, 3.182, 0.619], [6.55, 5.955, 6.521], [2.302, 4.379, 8.454], [3.315, 0.494, 3.12], [10.196, 3.531, 3.729], [0.634, 6.319, 0.074], [9.492, 4.275, 7.052], [0.045, 2.51, 9.702], [3.754, 6.142, 0.786], [7.073, 6.482, 0.248], [2.214, 3.565, 1.177], [2.833, 9.406, 5.822], [9.071, 7.414, 7.79], [2.422, 1.053, 8.854], [3.805, 9.615, 0.172], [4.804, 3.026, 2.773], [5.415, 1.251, 5.755], [6.468, 9.757, 2.05], [7.919, 8.403, 4.822]]}}, "structure_relaxed_by_dft": {"cubic_cell_side_angstrom": 10.464, "positions_angstrom": {"Al": [[0.158, 9.637, 9.485], [8.923, 1.446, 5.277], [10.353, 9.885, 6.286], [9.267, 0.973, 2.068], [5.754, 5.866, 3.4], [3.702, 7.288, 8.262], [2.981, 7.527, 3.371], [1.905, 1.84, 6.017], [4.587, 3.381, 7.278], [5.896, 1.035, 9.143]], "O": [[3.293, 4.873, 6.81], [4.963, 9.913, 6.245], [3.447, 7.964, 0.769], [1.426, 3.34, 4.959], [0.329, 0.904, 9.024], [1.034, 8.954, 5.312], [6.221, 10.215, 0.048], [2.897, 8.034, 6.906], [0.962, 4.378, 9.921], [10.122, 9.054, 7.844], [7.761, 4.865, 10.343], [4.927, 1.372, 3.841], [0.634, 8.327, 0.307], [5.919, 4.365, 6.684], [8.718, 4.093, 2.695], [10.181, 6.611, 8.905], [9.388, 2.211, 0.736], [5.543, 1.854, 7.591], [5.375, 6.251, 10.317], [10.23, 10.041, 2.126], [4.658, 10.144, 1.86], [7.288, 8.368, 0.992], [6.897, 10.058, 8.358], [4.993, 4.38, 3.941], [7.153, 1.47, 5.466], [9.161, 3.332, 5.575], [0.742, 5.065, 6.959], [4.554, 8.713, 8.962], [6.803, 6.39, 4.73], [3.982, 4.283, 1.362], [2.347, 0.707, 4.613], [6.896, 2.278, 9.849], [7.332, 8.06, 6.622], [6.639, 8.979, 3.752], [4.122, 0.867, 9.596], [2.403, 0.345, 7.086], [6.344, 3.116, 1.897], [9.659, 6.199, 1.157], [7.62, 7.741, 9.173], [3.521, 9.022, 4.09], [2.287, 10.112, 1.64], [8.257, 5.646, 7.312], [2.111, 9.844, 9.55], [4.333, 6.646, 2.694], [1.321, 7.947, 2.803], [3.837, 3.665, 8.899], [7.014, 6.076, 2.165], [1.862, 2.189, 10.44], [9.64, 7.366, 5.963], [9.343, 3.245, 8.485], [2.754, 6.218, 9.293], [5.24, 6.928, 7.404], [9.15, 7.705, 3.511], [10.256, 5.502, 4.097], [1.965, 5.713, 1.259], [3.118, 2.192, 2.314], [7.567, 0.667, 2.17], [9.578, 1.763, 3.624], [3.786, 2.408, 6.012], [1.687, 2.693, 7.777], [0.851, 3.525, 2.335], [0.073, 1.152, 6.125], [8.843, 9.954, 5.305], [2.149, 6.497, 4.601], [8.973, 9.893, 10.106]], "Si": [[0.983, 9.127, 1.727], [7.511, 9.278, 9.955]], "Ti": [[1.981, 4.941, 5.596], [5.817, 8.866, 7.491], [0.276, 7.349, 4.506], [8.83, 5.9, 2.722], [7.629, 3.193, 0.634], [6.557, 5.951, 6.525], [2.297, 4.393, 8.465], [3.333, 0.488, 3.131], [10.189, 3.544, 3.738], [0.622, 6.314, 0.052], [9.495, 4.274, 7.064], [0.036, 2.52, 9.718], [3.764, 6.144, 0.798], [7.074, 6.486, 0.234], [2.233, 3.546, 1.207], [2.854, 9.425, 5.823], [9.071, 7.433, 7.773], [2.415, 1.079, 8.852], [3.789, 9.641, 0.166], [4.821, 3.046, 2.796], [5.432, 1.262, 5.757], [6.469, 9.781, 2.044], [7.917, 8.411, 4.816]]}}, "run_times": ["melt and quench on the learned potential PET-MAD-S 1.6 (with VASP's single points, to correct its pressure), 6 runs (97 to 100 atoms): 6,734 to 9,759 s each on 4 vCPUs (AMD EPYC).", "r²SCAN+rVV10 relaxation in VASP, 6 runs (97 to 100 atoms): 472 to 3,195 s each on 16 vCPUs (AMD EPYC).", "r²SCAN response to a field in VASP, 4 runs (97 to 100 atoms): 689 to 1,805 s each on 16 vCPUs (AMD EPYC, Intel Xeon).", "r²SCAN+rVV10 force constants in VASP, 4 runs (97 to 100 atoms): 373 to 1,652 s each on 16 vCPUs (AMD EPYC, Intel Xeon).", "r²SCAN+rVV10 elastic constants in VASP, 6 runs (97 to 100 atoms): 976 to 4,499 s each on 16 vCPUs (AMD EPYC).", "HSE06 levels in VASP, 4 runs (97 to 100 atoms): 116 to 363 s each on 16 vCPUs (AMD EPYC, Intel Xeon).", "r²SCAN optical spectrum in VASP, 4 runs (97 to 100 atoms): 541 to 899 s each on 16 vCPUs (AMD EPYC)."]}